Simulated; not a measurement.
{"formula": "LaTiSn3", "space_group": "P6_3/mmc", "property": "plasma frequency and Fermi velocity", "method": {"name": "r²SCAN", "program": "The DFT code and BoltzTraP2 26.3.1", "known_error": "In our tests on 28 metals, its plasma frequencies missed the measured ones by 13% in the median and were mostly too high, most of all in the magnets Fe and FeSn, at 1.7 and 2.6 times the measured."}, "notes": ["BoltzTraP2 interpolated the bands from 3168 irreducible k-points. The sums over the Fermi surface are at 300 K, without spin–orbit coupling. The plasma frequency is Drude's, unscreened. All electrons are taken to have one mean free path λ, which isn't calculated. Correlations that make electrons heavier are left out."], "values": {"plasma_frequency_eV": 2.38, "rms_fermi_velocity_1e5_m_per_s": 4.36, "resistivity_times_mean_free_path_1e-16_ohm_m2": 41.8}, "structure": {"cell": {"a": 6.905, "c": 6.2}, "sites": [["La", "2c", "1/3", "2/3", 0.25], ["Ti", "2a", 0, 0, 0], ["Sn", "6h", 0.808, 0.616, 0.25]], "relaxed_in": "r²SCAN", "starting_structure": "a calculated one from the Alexandria database"}, "ground_state": {"method": "r²SCAN", "program": "dft", "energy_above_hull_meV_per_atom": 0, "magnetic_order": "none"}, "notes_on_the_results": {"notes": ["On their own k-mesh, these sums have 0.29 states per eV and atom at the Fermi level.", "The resistivity times λ is 43.9 × 10⁻¹⁶ Ω m² in the ab plane and 38.1 along c, with a harmonic mean of 41.8."]}, "run_times": {"this_property": ["r²SCAN single point with band energies (10 atoms, 252 k-points, bands at 40 k-points): 22 s on 4 vCPUs (AMD EPYC).", "r²SCAN single point with band energies, 11 runs (10 atoms, 252 k-points): from 10 s (bands at 84 k-points) to 60 s (bands at 1,584 k-points) on 16 vCPUs (AMD EPYC), summing to 4.9 min.", "BoltzTraP2, band interpolation and Boltzmann transport, 5 runs (10 atoms, 6 bands): from 4 s (84 irreducible k-points) to 17 s (1,200 irreducible k-points) on 4 vCPUs (AMD EPYC), summing to 36 s.", "BoltzTraP2, band interpolation and Boltzmann transport (10 atoms, 6 bands, 3,168 irreducible k-points): 73 s on 32 vCPUs (AMD EPYC).", "Together these used 2.0 vCPU-hours."]}}